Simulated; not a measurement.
{"formula": "HgAtF", "space_group": "P-1", "property": "spin–orbit splittings at the band edges", "method": {"name": "r²SCAN with spin–orbit coupling", "program": "dft", "known_error": "In our tests on 11 semiconductors with no atom heavier than tellurium, r²SCAN's split-off energies were typically 5% under the measured ones (in Carrier and Wei, arXiv:cond-mat/0403409), while its gaps are usually too narrow, and its spin splittings have had only one test against measurement (Sakano et al., arXiv:1205.3005)."}, "notes": ["The bands, and so the gap, were made self-consistent with spin–orbit coupling, with no atom moved.", "The crystal has an inversion, which with time reversal keeps every level twofold, so no band's spins are split.", "Coordinates of k are in the reciprocal axes of the conventional cell.", "The remaining notes are on the crystal's structure and ground state.", "Nearly all the compounds of At from which the hull is built are copies of like elements' compounds, so a missing competing phase is likelier than usual.", "Spin–orbit coupling, left out unless a result names it, is strong in At. In our r²SCAN tests it raised four astatides' formation energies by 0.2 eV per At atom, lowered KAtF₄'s by as much, and narrowed the astatides' gaps by up to 0.9 eV.", "The ground state's two gaps alone don't show whether spin–orbit coupling has inverted the bands.", "With spin–orbit coupling a gap in r²SCAN+rVV10 is usually too narrow, unless the bands are inverted, so it needn't be nearer the real one than the gap without."], "caution": "Some of these results are doubtful; see the notes after them.", "structure": {"cell": {"a": 4.374, "b": 4.321, "c": 9.349, "alpha": 89.63, "beta": 81.46, "gamma": 89.75}, "sites": [["Hg", "2i", 0.2168, 0.2513, 0.357], ["At", "2i", 0.2652, 0.7525, 0.8477], ["F", "2i", 0.2033, 0.749, 0.4742]], "relaxed_in": "r²SCAN+rVV10", "starting_structure": "a guess, made by putting other elements into another crystal's structure, with its cell estimated from like compounds, by learned potentials and a fit to DFT's volumes"}, "values": {"r²SCAN_gap_without_the_coupling_eV": 0.77, "r²SCAN_gap_with_the_coupling_eV": 0.25, "valence_top_at": "zone-boundary point k = (0, 0, 0.5)", "conduction_bottom_at": "Γ", "valence_spin_splitting_meV": 0, "valence_spin_splitting_coefficient_α_eV_Å": 0, "conduction_spin_splitting_meV": 0, "conduction_spin_splitting_coefficient_α_eV_Å": 0}, "ground_state": {"method": "r²SCAN+rVV10", "program": "dft", "energy_above_hull_meV_per_atom": 21, "magnetic_order": "none"}, "notes_on_the_results": {"notes": ["In so narrow a gap the coupling may have inverted the bands, which this calculation doesn't check.", "Without the coupling, neither edge is a threefold level that lies clear of the other bands, so no split-off energy is given.", "The remaining notes are on the crystal's structure and ground state.", "The crystal's structure is within 0.1 Å of space group P2_1/m.", "At its size, the gap in r²SCAN+rVV10 is typically 20 to 40% too narrow, by our tests, and can be under half the real one."]}, "run_times": {"this_property": ["r²SCAN single point, 2 runs (6 atoms): 12 s (60 k-points) and 47 s (240 k-points) on 4 vCPUs (Intel Xeon).", "r²SCAN single point with band energies (6 atoms, 140 k-points, bands at 359 k-points): 23 s on 16 vCPUs (Intel Xeon).", "r²SCAN single point with band energies (6 atoms, 140 k-points, bands at 30 k-points): 30 s on 4 vCPUs (Intel Xeon).", "r²SCAN+SOC single point with band energies (6 atoms, 96 k-points, with a search for the band edges over many further k-points): 2.3 min on 16 vCPUs (Intel Xeon).", "Together these used 48 vCPU-minutes."]}}